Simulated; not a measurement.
{"formula": "Ba2Sr3Si4", "space_group": "P2_1/c", "property": "electric field gradients and quadrupole couplings", "method": {"name": "r²SCAN", "program": "dft", "known_error": "In our tests on 74 crystals, none a known magnet or with a U, 83 quadrupole couplings lay typically 10% from the measured ones, but small ones can be far off, and in four salts with nearly degenerate d orbitals Fe's Mössbauer splittings were mostly 1.6 to 3 times too large."}, "notes": ["The gradients are for atoms at rest. Vzz is the tensor's principal value of largest size. A coupling is the size of eQVzz/h, for the isotope's tabulated quadrupole moment Q (Stone, IAEA, INDC(NDS)-0833, 2021). A site's number counts its element's sites in the structure's order.", "The gradients are those of the magnetic state, whose order, uneven filling of the orbitals or slight distortion can give a site a gradient or an asymmetry that the structure's symmetry forbids. Where it makes a site's atoms differ, the largest is given. An NQR line leaves out the hyperfine field of that order, which would split it."], "caution": "Some of these results are doubtful; see the notes after them.", "values": {"sites": {"Ba": {"Vzz_1e21_V_per_m2": 11.2, "asymmetry": 0.77, "Vzz_axis": "towards a neighbouring Si", "isotope": "137Ba", "quadrupole_coupling_size_MHz": 63.8, "highest_NQR_line_MHz": 34.9}, "Sr1": {"Vzz_1e21_V_per_m2": -1.7, "asymmetry": 0.71, "isotope": "87Sr", "quadrupole_coupling_size_MHz": 12.5, "highest_NQR_line_MHz": 2.0}, "Sr2": {"Vzz_1e21_V_per_m2": -3.7, "asymmetry": 0.57, "isotope": "87Sr", "quadrupole_coupling_size_MHz": 27.3, "highest_NQR_line_MHz": 4.42}, "Si1": {"Vzz_1e21_V_per_m2": -1.76, "asymmetry": 0.08}, "Si2": {"Vzz_1e21_V_per_m2": 1.2, "asymmetry": 0.32}}}, "structure": {"cell": {"a": 8.716, "b": 8.439, "c": 8.197, "beta": 103.44}, "sites": [["Ba", "4e", 0.2985, 0.1779, 0.4018], ["Sr", "2a", 0, 0, 0], ["Sr", "4e", 0.2601, 0.6805, 0.2439], ["Si", "4e", 0.0022, 0.6017, 0.8981], ["Si", "4e", 0.4264, 0.5261, 0.6002]], "relaxed_in": "r²SCAN", "starting_structure": "a calculated one from the Alexandria database"}, "ground_state": {"method": "r²SCAN", "program": "dft", "energy_above_hull_meV_per_atom": 27, "magnetic_order": "ferromagnetic", "kind_of_order_is_decided_in_this_method": false}, "notes_on_the_results": {"notes": ["At Sr1, Sr2, Si1 and Si2, a coarser mesh of k-points may change the gradient by up to a quarter, or by 0.04 × 10²¹ V/m² where it is small.", "The remaining notes are on the crystal's structure and ground state.", "DFT often gives a metal weak moments that the real one lacks, so this one's may not be real."]}, "run_times": {"this_property": ["r²SCAN single point with electric field gradients, 2 runs (18 atoms, spin-polarised): 70 s (150 k-points) and 2.1 min (320 k-points) on 16 vCPUs (AMD EPYC)."]}}